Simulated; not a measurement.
{"formula": "YCrTiO6", "space_group": "Cc", "property": "relaxed structure and formation energy", "method": {"name": "r²SCAN+U (U = 1 eV on Cr and 1.4 eV on Ti)", "program": "dft", "known_error": "On oxides and halides with a U in our tests, it missed measured formation enthalpies by 0.03 eV per atom and volumes by 1% on average. Its competing phases and elements may have used one too. Put on one zero, their energies agreed within 0.13 meV per atom in nine of ten, but about one magnetic run in fifty ended in another state."}, "notes": ["A learned potential took the relaxation's first steps, and DFT finished it. No distortion of lower symmetry was looked for, except any that an order of spins or orbitals brings, so the crystal may be unstable against one.", "The hull is built from a list of measured and predicted phases of these elements, in the same method. Most of those were relaxed by a learned potential and then loosely by DFT, which in a few left the potential's cell as it was.", "The energies of the metals with a U, and of O₂, F₂ and Cl₂, each have a shift that is fitted to measured formation enthalpies.", "A label such as O1 counts that element's sites, in the structure's order.", "The formation energy is relative to hcp Y (ferromagnetic in r²SCAN, unlike the real metal; the moments lower that metal by about 40 meV per Y atom), Cr's fitted energy, Ti's fitted energy and O₂'s fitted energy.", "Our list of phases has no other structure of this formula, so none was compared.", "r²SCAN+U can choose the wrong magnetic order, or give one to a crystal that really has none.", "With a U, an order of the d orbitals can distort a crystal far more than it really does."], "caution": "Some of these results are doubtful; see the notes after them.", "structure": {"cell": {"a": 5.006, "b": 8.667, "c": 9.716, "beta": 90.59}, "sites": [["Y", "4a", 0, 0.0046, 0], ["Cr", "4a", 0.0048, 0.3388, 0.2613], ["Ti", "4a", 0.0106, 0.326, 0.7272], ["O", "4a", 0.1518, 0.4982, 0.1383], ["O", "4a", 0.188, 0.1897, 0.1336], ["O", "4a", 0.2091, 0.1754, 0.6366], ["O", "4a", 0.3295, 0.3168, 0.354], ["O", "4a", 0.351, 0.3166, 0.8502], ["O", "4a", 0.386, 0.0101, 0.8541]], "relaxed_in": "r²SCAN+U (U = 1 eV on Cr and 1.4 eV on Ti)", "before_relaxation": {"source": "a calculated one from the Open Quantum Materials Database", "space_group": "P-31c", "cell": {"a": 5.035, "c": 9.644}, "sites": [["Y", "2b", 0, 0, 0], ["Cr", "2c", "1/3", "2/3", 0.25], ["Ti", "2d", "2/3", "1/3", 0.25], ["O", "12i", 0.0109, 0.3697, 0.1402]]}}, "values": {"formation_energy_eV_per_atom": -2.867, "energy_above_hull_meV_per_atom": 106, "band_gap_eV": 0.77, "gap_is_direct": false, "least_direct_gap_eV": 0.83, "density_g_per_cm3": 4.49, "volume_Å3_per_atom": 11.71, "magnetic_order": "ferromagnetic", "kind_of_order_is_decided_in_this_method": true, "net_moment_μB_per_formula_unit": 1.0, "dimensions_of_bonding": 3, "is_polar": true, "nearest_neighbours_Å": {"Cr–O": 1.7, "Ti–O": 1.85, "Y–O": 2.21}, "neighbours": {"Y": "6 O at 2.21 to 2.41 Å [YO₆ octahedron, angles 84 to 97°]", "Cr": "6 O at 1.70 to 2.02 Å [CrO₆ octahedron, uneven bonds, angles 80 to 100°]", "Ti": "6 O at 1.85 to 2.11 Å [TiO₆ octahedron, uneven bonds, angles 77 to 101°]", "O1, O2, O3 and O4": "1 Ti at 1.85 to 1.97 Å, 1 Cr at 1.86 to 2.02 Å (Ti–O–Cr 98 to 100°) and 1 Y at 2.21 to 2.29 Å", "O5 and O6": "1 Cr at 1.70 to 1.78 Å, 1 Ti at 2.07 to 2.11 Å and 1 Y at 2.30 to 2.41 Å"}, "shortest_distances_of_other_pairs_Å": {"Cr–Ti": 2.87, "Y–Ti": 3.62, "Y–Cr": 3.64}, "lowest_mixture_of_other_formulas": [{"formula": "Y2Cr3O12", "space_group": "Pba2", "share_of_atoms": 0.42, "formation_energy_eV_per_atom": -2.413, "structure_is_by_analogy": true}, {"formula": "YCrTiO5", "space_group": "Pbam", "share_of_atoms": 0.296, "formation_energy_eV_per_atom": -3.281, "structure_is_by_analogy": true}, {"formula": "TiO2", "space_group": "I4_1/amd", "share_of_atoms": 0.148, "formation_energy_eV_per_atom": -3.301, "structure_is_from": "the Materials Project"}, {"formula": "Y2Ti2O7", "space_group": "Fd-3m", "share_of_atoms": 0.136, "formation_energy_eV_per_atom": -3.677, "structure_is_from": "the Materials Project"}], "energy_above_that_mixture_meV_per_atom": 106}, "notes_on_the_results": {"notes": ["The crystal's relaxation began in space group P-31c with 18 atoms in the primitive cell, and didn't keep that symmetry.", "Through its 6 O, Y shares corners with 6 Cr and 6 Ti. Through its 6 O, Cr shares edges with 3 Ti, and corners with 6 Y. Through its 6 O, Ti shares edges with 3 Cr, and corners with 6 Y.", "The TiO₂ in the mixture lies 8 meV per atom below its usual form, which is in space group P4_2/mnm (COD 9001681).", "Occupations of the d shells' natural orbitals, out of 1 for each spin, with U = 1 eV on Cr and 1.4 eV on Ti: Cr, majority 0.97, 0.47, 0.42 × 2, 0.41 and minority 0.40, 0.39, 0.27 × 2, 0.20; Ti, 0.31, 0.29, 0.18, 0.17, 0.16 in both spins.", "The electrons with a U may settle in several states, and this is the lowest that a search found in this cell. The orbitals with a U have less symmetry than the starting structure, and the atoms were free to follow.", "The band gap is indirect, from a point near k = (0.6, 0, −0.42) to a point near k = (0.13, 1, −0.42). Both edges of the gap belong to the majority spin. The least direct gap within one spin lies at a point near k = (0.31, 1, 0.4). Here k is in the reciprocal axes of the conventional cell.", "In our tests on oxides of tetravalent or pentavalent Cr, so narrow a gap in r²SCAN with a U was typically a quarter of HSE06's. So it may be several times too narrow, though the only one that we could set against measurement was too wide."]}, "run_times": {"relaxation_and_ground_state": ["The learned potential PET-OMat, first guess at the structure, which DFT may not use (18 atoms): 11 s on 4 vCPUs (AMD EPYC).", "r²SCAN+U single point, 14 runs (18 atoms): from 15 s to 59 s (both of those: 48 k-points, spin-polarised) on 4 vCPUs (AMD EPYC), summing to 8.1 min.", "r²SCAN+U single point, 18 runs (spin-polarised): from 17 s (18 atoms, 96 k-points, light settings) to 4.8 min (72 atoms, 64 k-points) on 16 vCPUs, summing to 19 min.", "r²SCAN+U search for the lowest filling of the orbitals, 3 runs (18 atoms, 18 k-points, spin-polarised, light settings): 18 s to 7.4 min each on 4 vCPUs (AMD EPYC), summing to 12 min.", "r²SCAN+U relaxation, 6 runs (spin-polarised): from 33 s (18 atoms, 180 k-points, 2 steps) to 2.9 min (36 atoms, 128 k-points, 5 steps) on 16 vCPUs (AMD EPYC), summing to 8.3 min.", "r²SCAN+U single point with band energies, 3 runs (18 atoms, 256 k-points, spin-polarised): from 37 s (bands at 15 k-points) to 51 s (bands at 151 k-points) on 16 vCPUs (AMD EPYC), summing to 2.3 min.", "Together these used 9.2 vCPU-hours."]}}